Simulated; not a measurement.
{"series": "Binding of NO₃⁻, to give Au(I) with n × nitrate, at a net charge of +1 − n", "what_changes": "the number of ligands, n", "about": "These values are gathered from the members' own records, and the series may have further members that aren't given here. A pair of members is compared in the methods that have both. The methods disagree on it if two put it in opposite orders, each by more than any stated margin, and it's otherwise too close to tell if one is within that margin. Signs are counted likewise. A percentage is null where the mean size is within the margin. Agreement between methods doesn't show that they're right.", "quantities": [{"quantity": "log₁₀ K of binding, with 12 outer waters", "methods_and_checks": ["Single points in def2-TZVPD and SMD water, with any CCSD(T) in a local approximation (DLPNO) and near its basis limit, on B3LYP-D4's structures and vibrations of the lowest forms that a learned potential proposed, at 25 °C. Any CCSD(T) has ωB97M-V's outer waters. All methods share their arrangements, which scatter by about 6 kJ/mol a solute, so small differences between members may be chance. Against 553 binding constants that were measured, or follow from measured constants, ωB97M-V's values with 12 outer waters were 2.5 powers of ten off on average (50% of their mean size), with a mean error of +1.8. The other methods' average misses were: PBE0-D3(BJ) 3.3, r²SCAN-D4 2.9, CCSD(T) 2.5 (on 131). Between like-charged cases that differ only in the ion or the ligand, the 2741 changes were off by 67% of their measured mean size, and 92% of the 1754 of a power of ten or more had the right sign. Within one oxidation state, the 2708 changes were off by 67% of their measured mean size, and 92% of the 1736 of a power of ten or more had the right sign. The check of ωB97M-V, whose marks were 2 powers of ten, 50% and 85%, was missed."], "members": [{"member": "n = 1", "note": "[Au(H₂O)₂]⁺ + NO₃⁻ ⇌ [Au(NO₃)(H₂O)] + H₂O.", "ωB97M-V": -0.1, "PBE0-D3(BJ)": 0.0, "r²SCAN-D4": 0.5, "CCSD(T)": 1.6}, {"member": "n = 2", "note": "[Au(NO₃)(H₂O)] + NO₃⁻ ⇌ [Au(NO₃)₂]⁻ + H₂O.", "ωB97M-V": -3.2, "PBE0-D3(BJ)": -4.0, "r²SCAN-D4": -3.3, "CCSD(T)": -2.3}], "agreement": {"margin": 0.5, "all methods": {"on_each_member's_sign": {"agree": 1, "disagree": 0, "too_close_to_tell": 1}, "on_each_pair's_order": {"agree": 1, "disagree": 0}}, "PBE0-D3(BJ) against ωB97M-V": {"on_each_member's_sign": {"agree": 1, "disagree": 0, "too_close_to_tell": 1}, "on_each_pair's_order": {"agree": 1, "disagree": 0}, "mean_difference": -0.35, "mean_absolute_difference_as_percent_of_the_mean_size": 27.3, "mean_absolute_difference_in_changes_between_members_as_percent_of_their_mean_size": 29.0}, "r²SCAN-D4 against ωB97M-V": {"on_each_member's_sign": {"agree": 1, "disagree": 0, "too_close_to_tell": 1}, "on_each_pair's_order": {"agree": 1, "disagree": 0}, "mean_difference": 0.25, "mean_absolute_difference_as_percent_of_the_mean_size": 21.2, "mean_absolute_difference_in_changes_between_members_as_percent_of_their_mean_size": 22.6}, "CCSD(T) against ωB97M-V": {"on_each_member's_sign": {"agree": 1, "disagree": 0, "too_close_to_tell": 1}, "on_each_pair's_order": {"agree": 1, "disagree": 0}, "mean_difference": 1.3, "mean_absolute_difference_as_percent_of_the_mean_size": 78.8, "mean_absolute_difference_in_changes_between_members_as_percent_of_their_mean_size": 25.8}}}, {"quantity": "log₁₀ K of binding, with no outer waters", "methods_and_checks": ["Single points in def2-TZVPD and SMD water, with any CCSD(T) in a local approximation (DLPNO) and near its basis limit, on B3LYP-D4's structures and vibrations of the lowest forms that a learned potential proposed, at 25 °C. Each species' form was chosen by ωB97M-V, allowing for outer waters, and so needn't be its lowest without them, or in another method. Against 553 binding constants that were measured, or follow from measured constants, ωB97M-V's values with no outer waters were 9.3 powers of ten off on average (185% of their mean size), with a mean error of +9.3. The other methods' average misses were: PBE0-D3(BJ) 10.0, r²SCAN-D4 10.1, LC-ωPBE-D3(BJ) 10.4, CCSD(T) 9.1 (on 188). Between like-charged cases that differ only in the ion or the ligand, the 2741 changes were off by 121% of their measured mean size, and 93% of the 1754 of a power of ten or more had the right sign. Within one oxidation state, the 2708 changes were off by 120% of their measured mean size, and 93% of the 1736 of a power of ten or more had the right sign. The check of ωB97M-V, whose marks were 2 powers of ten, 50% and 85%, was missed."], "members": [{"member": "n = 1", "note": "[Au(H₂O)₂]⁺ + NO₃⁻ ⇌ [Au(NO₃)(H₂O)] + H₂O.", "ωB97M-V": 3.0, "PBE0-D3(BJ)": 3.4, "r²SCAN-D4": 4.8, "LC-ωPBE-D3(BJ)": 2.8, "CCSD(T)": 4.7}, {"member": "n = 2", "note": "[Au(NO₃)(H₂O)] + NO₃⁻ ⇌ [Au(NO₃)₂]⁻ + H₂O.", "ωB97M-V": 1.1, "PBE0-D3(BJ)": 1.4, "r²SCAN-D4": 2.8, "LC-ωPBE-D3(BJ)": 0.9, "CCSD(T)": 2.0}], "agreement": {"margin": 0.5, "all methods": {"on_each_member's_sign": {"agree": 2, "disagree": 0}, "on_each_pair's_order": {"agree": 1, "disagree": 0}}, "PBE0-D3(BJ) against ωB97M-V": {"on_each_member's_sign": {"agree": 2, "disagree": 0}, "on_each_pair's_order": {"agree": 1, "disagree": 0}, "mean_difference": 0.35, "mean_absolute_difference_as_percent_of_the_mean_size": 17.1, "mean_absolute_difference_in_changes_between_members_as_percent_of_their_mean_size": 5.3}, "r²SCAN-D4 against ωB97M-V": {"on_each_member's_sign": {"agree": 2, "disagree": 0}, "on_each_pair's_order": {"agree": 1, "disagree": 0}, "mean_difference": 1.75, "mean_absolute_difference_as_percent_of_the_mean_size": 85.4, "mean_absolute_difference_in_changes_between_members_as_percent_of_their_mean_size": 5.3}, "LC-ωPBE-D3(BJ) against ωB97M-V": {"on_each_member's_sign": {"agree": 2, "disagree": 0}, "on_each_pair's_order": {"agree": 1, "disagree": 0}, "mean_difference": -0.2, "mean_absolute_difference_as_percent_of_the_mean_size": 9.8, "mean_absolute_difference_in_changes_between_members_as_percent_of_their_mean_size": 0.0}, "CCSD(T) against ωB97M-V": {"on_each_member's_sign": {"agree": 2, "disagree": 0}, "on_each_pair's_order": {"agree": 1, "disagree": 0}, "mean_difference": 1.3, "mean_absolute_difference_as_percent_of_the_mean_size": 63.4, "mean_absolute_difference_in_changes_between_members_as_percent_of_their_mean_size": 42.1}}}, {"quantity": "the product's shortest bond from the centre to that ligand, in Å", "methods_and_checks": ["B3LYP-D4 in C-PCM water, with no outer waters. Each species' form was chosen by ωB97M-V, allowing for outer waters, and so needn't be its lowest without them, or in another method."], "members": [{"member": "n = 1", "note": "In [Au(NO₃)(H₂O)].", "B3LYP-D4": 2.046}, {"member": "n = 2", "note": "In [Au(NO₃)₂]⁻.", "B3LYP-D4": 2.052}]}]}